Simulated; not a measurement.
{"formula": "Na3NpO4", "space_group": "Fmmm", "property": "refractive index and optical absorption", "method": {"name": "r²SCAN by independent particles, moved to HSE06's gap, without excitons, local fields, phonons or spin–orbit coupling", "program": "dft", "known_error": "We have no test on magnets, and in our tests on 54 other crystals with direct gaps over 1.2 eV, it missed the refractive index measured below the gap by 3% on average."}, "notes": ["Spin–orbit coupling, which is left out, splits a partly filled f shell, and may change the gap and this spectrum markedly.", "The onsets share the error of HSE06's gap. We have no test on such magnets, and in our tests on four magnetic dioxides of actinides HSE06 missed the measured gap by 0.3 eV on average.", "The remaining notes are on the crystal's structure and ground state.", "A partly filled 5f shell has several states in r²SCAN, and a calculation can end in one that is up to 0.1 eV per atom above the lowest, with another gap and another ranking of the magnetic orders.", "The ground state's moments on neptunium are the spins alone, without the orbital moments that spin–orbit coupling brings. The real moments on neptunium, and their order, may be quite different, or they may vanish.", "r²SCAN puts the filled 5f levels of neptunium too high and the empty ones too low, so the real gap may be much wider than r²SCAN's, as it was by 1.5 to 2 eV in our tests of three dioxides.", "With spin–orbit coupling a gap in r²SCAN is usually too narrow, so it needn't be nearer the real one than the gap without.", "r²SCAN can choose the wrong magnetic order, or give one to a crystal that really has none."], "caution": "Some of these results are doubtful; see the notes after them.", "values": {"refractive_index_at_long_wavelengths": 1.84, "electronic_permittivity": 3.38, "refractive_index_at_589_nm": 1.88, "refractive_index_at_589_nm_by_polarisation": {"along a": 1.78, "along b": 1.93, "along c": 1.94}, "birefringence_at_long_wavelengths": 0.15, "birefringence_at_589_nm": 0.168, "abbe_number": 21, "onset_of_direct_absorption_at_1_per_μm_eV": 3.22, "onset_above_band_gap_eV": 0.0, "onset_of_direct_absorption_at_10_per_μm_eV": 3.22, "direct_absorption_at_589_nm_per_μm": 0, "efficiency_of_an_ideal_solar_cell_0.5_μm_thick_by_direct_absorption_percent": 2.5}, "structure": {"cell": {"a": 6.652, "b": 9.512, "c": 13.35}, "sites": [["Na", "8e", 0.25, 0.25, 0], ["Na", "8f", 0.25, 0.25, 0.25], ["Na", "8i", 0, 0, 0.1172], ["Np", "8i", 0, 0, 0.3688], ["O", "8d", 0.25, 0, 0.25], ["O", "8g", 0.2781, 0, 0], ["O", "16m", 0, 0.2071, 0.3724]], "relaxed_in": "r²SCAN", "starting_structure": "a measured one from the Crystallography Open Database"}, "ground_state": {"method": "r²SCAN", "program": "dft", "energy_above_hull_meV_per_atom": 0, "magnetic_order": "antiferromagnetic"}, "notes_on_the_results": {"notes": ["Every transition is moved up by 2.08 eV, which makes the least direct gap 3.22 eV, as in HSE06. That is also its band gap.", "The transition across r²SCAN's least direct gap is weak: its Kane energy 2|p|²/m is 0.05 eV, as a mean over polarisations (0.00 along a, 0.00 along b and 0.14 along c). No transition at that point up to 3.0 eV higher has a mean Kane energy of 1 eV. But absorption is strong just above that gap, so the transition across the least direct gap doesn't describe the edge.", "Some polarisation reaches 1 per μm at 3.22 eV, and at 5.23 eV all of them do, a spread of 2.01 eV. By axis, it is first reached at 3.59 eV along a, 3.90 eV along b and 3.22 eV along c. In between, the strongest absorption falls back to 1.8 per μm, at 3.40 eV.", "Up to 10 eV, the mean ε₂, smoothed, has peaks of 0.87 at 3.6 eV, 4.3 at 8.7 eV and 4.5 at 9.5 eV.", "The shift exceeds the gap that it corrects, so the strength of the absorption near the edge is uncertain. Where that absorption is strong, the index is uncertain too, even at long wavelengths. In a magnet one shift for all transitions is crude, and those within an ion's own shell, which colour many such crystals, are missing. Its magnetic order, with its orbitals, has less symmetry than the given structure, and so adds to any difference between polarisations. Domains, or warmth, would average that part out. With Np, spin–orbit coupling could lower the edge by anything from almost nothing to about 1.2 eV, depending on which states form it. If p, d or f levels of Np form a band edge, spin–orbit coupling mixes them, which can brighten a weak or forbidden transition, though not one that parity forbids, and can shrink the spread between polarisations. r²SCAN misplaces the f levels of Np, so the transitions from or to them are unreliable.", "The order of its spins splits polarisations that the given structure makes alike, so the spread of the onsets is unsure, and the birefringence may owe something to that order.", "The remaining notes are on the crystal's structure and ground state.", "In its magnetic order, a distortion strains the crystal by up to 0.4%, which is averaged out in the structure that is given.", "The ground state's band edges weren't searched for again with spin–orbit coupling, so its gap with that may be too wide."]}, "run_times": {"this_property": ["HSE06 single point with band energies, 2 runs (32 atoms, 18 k-points, bands at 9 k-points, spin-polarised): 21 to 29 min each on 16 vCPUs (AMD EPYC).", "PBEsol+U single point, 2 runs (32 atoms, 8 k-points, spin-polarised): 28 to 52 s each on 4 vCPUs (AMD EPYC).", "PBEsol+U search for the lowest filling of the orbitals (32 atoms, 8 k-points, spin-polarised, light settings): 2.3 min on 4 vCPUs (AMD EPYC).", "r²SCAN single point with independent-particle optics, 2 runs (32 atoms, 105 k-points, spin-polarised): 3.2 min (1 k-point for the optics, 89 empty bands) and 55 min (140 empty bands) on 16 vCPUs (AMD EPYC).", "Together these used 29 vCPU-hours."]}}